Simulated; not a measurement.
{"property": "adsorption energy", "adsorbate": "SiH3(NMe2)", "adsorbate_name": "(dimethylamino)silane", "adsorbate_formula": "C2H9NSi", "surface": "dried amorphous SiO₂, with strained, exposed Si and 1.4 free OH per nm²", "series": ["Adsorption of the dimethylaminosilanes on dried amorphous SiO₂, with strained, exposed Si and 1.4 free OH per nm², changing the number of amino groups", "Adsorption of the monoaminosilanes on dried amorphous SiO₂, with strained, exposed Si and 1.4 free OH per nm², changing the amino group", "Adsorption of SiH3(NMe2) on amorphous SiO₂, changing how the surface is ended"], "definition": "The energy of the slab with one adsorbate, less those of the relaxed clean slab and the free adsorbate, so that a negative one means binding. It has no zero-point, thermal or spin–orbit term.", "method": "Plane-wave PAW DFT, with a dipole correction and Gaussian smearing of 0.01 eV, extrapolated to none. r²SCAN+rVV10 relaxed the slabs at a cutoff of 570 eV with the Γ point. rev-vdW-DF2, RPBE-D3, HSE06-D3 and ωB97M-V are self-consistent single points on those structures, at 510 eV (570 for ωB97M-V). D3 is the dftd3 library's, with zero damping for RPBE and Becke–Johnson damping for HSE06. The free adsorbate is in a box, at Γ, relaxed from a conformer that the learned potential OrbMol chose. The DFT code's cutoffs are the middle of a smooth edge, and its single points have its search for lower electronic states. The slab's runs have no spin, and that with the adsorbate was tested for a magnetic state.", "slab": "The slab was cut from a glass that the learned potential PET-MAD-S 1.6 quenched from the melt, and that r²SCAN+rVV10 relaxed to zero stress. Its lower part is held, and the cut bonds there are capped with H or OH. That potential chose which silanols to condense, and annealed the top, and r²SCAN+rVV10 then chose among several forms. Its cell has 58 O, 29 Si and 8 H, and one adsorbate on one side, which is 0.69 per nm².", "search": "The learned potential PET-MAD with D3 and another learned potential proposed poses from 240 starts and 48 further moves. DFT took a few steps in 13 trials, and went on to relax 6. The search was for the whole molecule, and didn't look for its reactions, whose products may lie much lower. Starts were put in contact, so a barrier may lie between the gas and a structure here.", "known_errors": "Against 14 measured energies of small molecules on hydroxylated silica, r²SCAN+rVV10 failed our check. It missed them by 0.51 eV on average (95% of their mean), mostly binding too strongly, and changes between like cases by 0.30 eV (326%). The other methods' errors in the energies were 83% in rev-vdW-DF2, 78% in RPBE-D3, 101% in HSE06-D3 and 93% in ωB97M-V. All but one of those cases set a powder against the best site of a small patch of glass, which has deep hollows and strained Si. They leave out additions across a Si–O bond, by a rule made after the first results. On quartz, the one crystal, r²SCAN+rVV10's error was 5%. None of those adsorbates had Si. In 76 adsorptions of molecules on silicon and, less often, its oxide and nitride, mostly weak ones, the mean differences from our values corrected to CCSD(T) were 8% (0.05 eV) for r²SCAN+rVV10, 10% for rev-vdW-DF2, 12% for ωB97M-V, 15% for RPBE-D3 and 17% for HSE06-D3. In 70 random cases, two searches that were at least as thorough as this one differed by over 0.05 eV in five (by up to 1.2 eV, or about 50%), and in a sixth only one of them found a minimum with the molecule whole. So a lower structure is missed in a few per cent or more. In 25 cases, 1.3 to 2 times the area moved the energy by 0.02 eV on average (1%), and 0.19 at most. In 27 cases on nine crystalline faces, a slab half as thick again moved it by 0.01 eV on average (1%) and 0.08 at most, but on rutile TiO₂(110) the thickness moved it by up to 0.3 eV (12%). ", "notes": ["This is one patch of 1.5 nm² of one glass, whose sites differ from each other and from other patches'. It has strained small rings, and hollows about 5 Å deep. Its two silanols are a vicinal pair, with no hydrogen bond. One top Si is strongly flattened, and may be unusually reactive.", "The energies here count from a higher, metastable form."], "lower_product_from_another_start": {"about": "So in r²SCAN+rVV10 the whole adsorbate is at best metastable. The barrier to this wasn't calculated and may be high, and other products may lie lower.", "binding": "It is split into C2H8NSi (bonded to the surface's O) and H (bonded to the surface's Si). Within the adsorbate 1 Si–H bond opened. Within the slab 1 Si–O bond opened."}, "in_r²SCAN+rVV10": {"geometry": {"about": "A bond here is a distance within 0.4 Å of the sum of two covalent radii, or 0.3 Å with H.", "binding": "Its N is bonded to 1 Si of the surface.", "bonds_to_the_surface": {"adsorbate N (which had bonds to 2 C and 1 Si) to surface Si (which had bonds to 4 O)": {"ang": [1.9], "bond_index_ICOBI": [0.54]}}, "height_of_its_lowest_N_over_the_outermost_O_ang": 0.46, "its_most_changed_bonds_free_and_adsorbed_ang": {"Si–N": [[1.717, 1.838]], "C–N": [[1.45, 1.501], [1.45, 1.495]], "Si–H": [[1.483, 1.469], [1.483, 1.47], [1.496, 1.49]]}, "angles_free_and_adsorbed_deg": {"at its bonded N": [[112.9, 120.3, 120.3], [108.0, 108.3, 108.8]]}, "largest_move_in_the_slab_but_for_H_ang": {"O": 0.45}, "shortest_distance_to_its_periodic_images_ang": 7.44}, "parts_of_the_energy_eV": {"straining_the_slab": 1.17, "straining_the_adsorbate": 0.43, "joining_the_two_in_those_shapes": -3.37}, "rVV10's_term_within_the_whole_eV": -0.37, "bader_charges_e": {"net_on_the_adsorbate's_atoms": 0.06, "at_its_closest_bonds_before_and_after": {"adsorbate N (which had bonds to 2 C and 1 Si)": [-1.54, -1.6], "surface Si (which had bonds to 4 O)": [3.31, 3.31]}}, "dipole_of_the_free_adsorbate_debye": 1.03, "shift_of_the_vacuum_level_on_adsorption_eV": -0.89, "structure": {"about": "In Å, from the slab's nearest atom, with z along the outward normal.", "cell_ang": [[12.048, 0.0, 0.0], [-0.184, 12.041, 0.0], [0.0, 0.0, 31.0]], "adsorbate": ["Si 1.41 -1.88 1.98", "H 2.76 -1.95 1.41", "H 0.42 -2.90 1.63", "H 1.60 -1.89 3.46", "C -0.26 0.09 2.83", "N 0.73 -0.18 1.75", "C 1.86 0.79 1.88", "H -0.61 1.11 2.73", "H 0.22 -0.05 3.80", "H -1.10 -0.59 2.73", "H 1.47 1.80 1.78", "H 2.33 0.67 2.86", "H 2.60 0.61 1.09"], "nearest_atoms_of_the_slab": ["Si 0.00 0.00 0.00", "O -0.73 1.49 0.45", "O 1.00 -1.42 -0.44", "O 1.01 0.92 -1.00", "O -1.51 -0.84 0.11", "O 3.10 -3.08 -1.01", "Si 4.03 -3.99 -0.04", "O 2.87 -4.74 0.92", "O 5.28 -3.00 0.45", "Si 2.14 -1.86 -1.53", "O 2.60 4.71 1.46", "H -1.95 -4.83 0.88", "Si -2.08 2.28 0.15", "O 3.17 -0.67 -1.94", "Si -3.12 -0.46 -0.11", "O -3.25 1.10 0.45", "O -1.79 3.78 0.79", "O 0.53 -6.41 0.67", "H 3.50 4.86 1.75", "O -2.00 -5.76 1.12", "Si 2.13 -6.19 0.50"]}}, "orbital_levels_from_the_vacuum_eV": {"about": "A thin slab's edges differ from a thick crystal's, and may be those of either face. An empty level within 1.2 eV of the vacuum is left out.", "r²SCAN+rVV10": {"clean_slab_over_the_whole_zone": {"highest_filled": -8.0, "lowest_empty": -2.19}, "free_adsorbate": {"highest_filled": -5.36}, "with_the_adsorbate_on_the_mesh": {"highest_filled": -6.73, "lowest_empty": -1.31, "shares_of_those_on_the_adsorbate": [0.03, 0.11]}}, "HSE06": {"clean_slab_over_the_whole_zone": {"highest_filled": -8.93, "lowest_empty": -2.01}, "free_adsorbate": {"highest_filled": -6.06}, "with_the_adsorbate_on_the_mesh": {"highest_filled": -7.61, "shares_of_those_on_the_adsorbate": [0.04]}}}, "runs_below": "They are those on the slab with its adsorbate, and any that ran out of memory. The references' had like inputs, and are left out with their warnings. The first steps were stopped after six on purpose, which the DFT code can call a failure.", "run_times": ["relaxations with a learned potential, and not DFT (108 atoms): 40 s on one shared H100.", "search for poses with the learned potential PET-MAD-S 1.6.0 and D3 (108 atoms): 1,803 s on 16 vCPUs (AMD EPYC).", "r²SCAN+rVV10 first steps from several poses in the DFT code, 4 runs (108 atoms): 255 to 568 s each on 8 vCPUs (AMD EPYC, Intel Xeon).", "r²SCAN+rVV10 relaxation, 6 runs (108 atoms): 50 to 358 s each on 8 vCPUs (AMD EPYC).", "r²SCAN+rVV10 single point, 3 runs (108 atoms): 104 to 210 s each on 8 vCPUs (AMD EPYC).", "rev-vdW-DF2 and RPBE single points, 2 runs (108 atoms): 29 s each on 8 vCPUs (AMD EPYC).", "HSE06 single point, 2 runs (108 atoms): 16 to 18 s each on one H200.", "ωB97M-V single point, 2 runs (108 atoms): 17 to 23 s each on one H200."]}